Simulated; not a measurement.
{"material": "amorphous SnO₂", "defect": "O vacancy", "method": "These results are calculated by density functional theory, in the hybrid HSE06 unless a key names another functional. The film is modelled by 6 periodic cells, with no surface, which were chosen from 8 for a low energy and a wide gap. First the learned potential PET-MAD-S 1.6 quenched them from the melt at about 60 K/ps, with springs to keep hot anions from pairing. r²SCAN then aged each by keeping whichever of over 100 local disturbances lowered it, and r²SCAN+rVV10 relaxed it to zero stress. Plain r²SCAN then relaxed its atoms once more. Each site is a random O atom of a cell. The film only relaxes about the defect, and isn't melted or annealed with it. The search can move the defect by a bond or more, and to another place at each charge. Our plane-wave PAW DFT code relaxed each charge at fixed volume and spin, first in r²SCAN (500 eV) from distorted starts and from the neighbouring charges' structures, and then in HSE06 (450 eV) from the best of those, at the k-point (¼, ¼, ¼), with Γ too for the band edges. Spin–orbit coupling and zero-point motion are left out. Charged cells have Kumagai and Oba's correction, and vertical levels that of Gake et al., both in our own code, with the film's dielectric constants from perturbation theory in r²SCAN, at Γ in one to three of its cells.", "known_error": "In our tests, mostly on vacancies, H and main-group guests in oxides and nitrides, a site's thermodynamic level in HSE06 moved by 0.05 eV in VASP at the same structures (root mean square), by 0.2 in a cell four times as large, and by 0.2 with 60% more starts, which moved a mean of six sites by 0.1. Most hardly moved, and a few by 1 eV or more. Those starts moved HSE06's vertical levels by 0.4 eV, and formation energies in both HSE06 and r²SCAN by 0.2, apart from two sites in Si₃N₄. Where we compared them, HSE06's gaps of such cells lay from about 1.5 eV under measured ones (SiO₂ and AlN) to about 1 over (Nb₂O₅), so whether a level near an edge is in a real film's gap isn't settled.", "check_against_measurements": "In HSE06, eleven vertical levels in amorphous oxides were 0.9 eV from measured absorption, photoemission and detrapping energies (root mean square), which misses our bar of 0.6, though an absorption also has the attraction that these leave out. The error in a change was 1.2 eV, against 2.1 for predicting none. HSE06's thermodynamic levels in two silicate glasses failed against redox potentials in melts: under 80% of pairs were in order, and changes were worse than predicting none. A melt compensates each charge and these cells don't, and the errors follow the defect's charge, by about 1 eV for each unit.", "definitions": "A level is the Fermi level at which two relaxed charges are equal in energy, whatever barrier lies between them. A vertical level keeps the atoms of its first charge, and has no attraction between electron and hole. Each method's edges are its own highest filled and lowest empty levels of the same cell with nothing added. They can be tail states, and they and the film's own traps can lie on the miscoordinated atoms that a fast quench leaves. U is the level at which a charge gains an electron less that at which it loses one. It is given only at sites where every carrier is on or beside the defect, so its mean needn't be the difference of the mean levels. A carrier counts as spread if under about half of it lies in a sphere of 15 atoms' volume. So small a cell can't hold a shallow, hydrogen-like state. A state with no unpaired electron is spin-restricted. Each method has its own state of each charge, which is the lowest that it found, except that one with a spread carrier has to be 0.7 eV lower to count, and one with a carrier trapped elsewhere 0.5 eV. Charges that weren't tried can be lower, as the film itself can trap further carriers. A bond is any contact within 0.45 Å of the covalent radii's sum that no third atom bridges at over 80°. Formation energies have the Fermi level at the method's own valence edge, and exchange atoms with O₂ molecules. They leave out what the glass itself gained, where undoing the defect shows a gain. That as first relaxed is of the vacancy where it was made, with no search. An atom's spin or share is that in its Voronoi cell.", "charges_tried": ["+2", "+1", "0", "−1", "−2"], "site": "2 of 6", "place_angstrom": [0.25, 7.4, 5.25], "bonds_of_the_O_that_was_there_in_r2scan": "Sn at 2.10, Sn at 2.12, Sn at 2.13 Å", "the_host_cells_atoms_by_number_of_bonds_in_r2scan": {"O": {"2": 4, "3": 56, "4": 10}, "Sn": {"5": 3, "6": 23, "7": 9}}, "structure_before_relaxing_made_from_the_r2scan_host": {"lattice_angstrom": [[10.684, 0.079, 0.091], [0.08, 10.885, -0.534], [0.09, -0.547, 10.943]], "positions_angstrom": {"O1": [8.54, 5.95, 9.54], "O2": [9.64, 9.65, 10.54], "O3": [2.0, 9.59, 6.61], "O4": [3.53, 5.63, 8.74], "O5": [5.87, 1.41, 10.62], "O6": [6.85, 0.11, 1.26], "O7": [3.87, 0.98, 1.04], "O8": [8.91, 6.04, 1.43], "O9": [4.25, 3.49, 10.02], "O10": [4.95, 7.93, 4.09], "O11": [1.84, 1.67, 6.07], "O12": [7.99, 8.51, 0.15], "O13": [8.83, 10.23, 6.67], "O14": [2.06, 0.23, 3.37], "O15": [10.3, 2.63, 3.07], "O16": [9.16, 7.64, 7.23], "O17": [1.13, 5.46, -0.35], "O18": [10.37, 3.08, 8.44], "O19": [6.33, 6.54, 7.89], "O20": [7.32, 1.77, 6.34], "O21": [7.61, 7.57, 5.33], "O22": [5.47, 6.43, 10.62], "O23": [8.42, 0.75, 9.79], "O24": [5.09, 8.65, 7.17], "O25": [8.56, 5.65, 3.9], "O26": [2.28, 2.73, 3.47], "O27": [2.45, 8.67, 4.12], "O28": [8.01, 2.98, 4.08], "O29": [2.71, 10.86, 9.08], "O30": [10.23, 0.19, 2.75], "O31": [5.16, 9.18, 9.87], "O32": [7.83, -0.03, 3.62], "O33": [2.99, 7.88, 9.74], "O34": [8.17, 4.74, 6.55], "O35": [3.17, 7.04, 6.53], "O36": [9.96, 8.47, 2.33], "O37": [4.56, 3.54, 1.83], "O38": [2.04, 3.08, 0.85], "O39": [3.33, 5.92, 1.43], "O40": [6.21, 5.95, 1.94], "O41": [7.56, 8.81, 8.74], "O42": [4.84, 2.38, 5.44], "O43": [2.49, 4.12, 6.51], "O44": [5.7, 3.92, 7.39], "O45": [1.6, 10.46, 0.39], "O46": [0.34, 8.66, 8.39], "O47": [0.48, 5.07, 2.32], "O48": [5.03, 0.73, 3.43], "O49": [10.56, 10.27, 4.71], "O50": [9.55, 3.29, 11.33], "O51": [2.69, 5.81, 3.93], "O52": [1.7, 7.96, 1.78], "O53": [6.39, -0.06, 8.2], "O54": [0.21, 0.35, 8.24], "O55": [5.79, 5.1, 4.61], "O56": [9.85, 1.99, 6.09], "O57": [2.15, 2.53, 8.98], "O58": [0.2, 1.68, 0.08], "O59": [10.86, 7.25, 10.48], "O60": [7.4, 2.97, 1.64], "O61": [6.3, 10.06, 5.16], "O62": [7.15, 8.34, 2.58], "O63": [0.75, 5.83, 7.62], "O64": [4.14, 1.62, 8.04], "O65": [10.81, 4.8, 5.43], "O66": [3.81, -0.05, 5.98], "O67": [7.86, 2.95, 8.66], "O68": [4.33, 9.07, 1.82], "O69": [6.73, 4.84, -0.43], "Sn70": [3.39, 7.47, 2.79], "Sn71": [6.72, -0.47, 10.16], "Sn72": [9.26, 6.26, 5.73], "Sn73": [3.28, 1.38, 4.55], "Sn74": [2.43, 4.4, 2.45], "Sn75": [11.27, 3.11, 10.31], "Sn76": [6.7, 6.65, 3.78], "Sn77": [5.98, 9.79, 3.19], "Sn78": [-0.05, 9.17, 6.4], "Sn79": [3.5, 9.87, 0.16], "Sn80": [9.11, 4.2, 2.53], "Sn81": [7.84, 2.51, 10.61], "Sn82": [1.68, 6.39, 9.24], "Sn83": [3.55, 2.18, -0.57], "Sn84": [7.34, 6.72, 0.41], "Sn85": [6.68, 3.61, 5.5], "Sn86": [8.7, 9.86, 1.45], "Sn87": [0.61, 3.25, 6.6], "Sn88": [1.08, 1.45, 1.98], "Sn89": [4.81, 7.34, 8.83], "Sn90": [10.78, 6.82, 1.3], "Sn91": [2.24, 0.61, 7.71], "Sn92": [4.94, 5.12, 0.56], "Sn93": [7.27, 4.88, 8.37], "Sn94": [0.85, 9.46, 3.05], "Sn95": [3.68, 8.76, 5.74], "Sn96": [0.62, 10.27, 9.58], "Sn97": [3.81, 3.76, 8.0], "Sn98": [8.89, 1.33, 7.81], "Sn99": [5.7, 1.81, 1.82], "Sn100": [1.74, 5.98, 5.78], "Sn101": [5.56, 0.88, 6.69], "Sn102": [9.27, 7.87, 9.33], "Sn103": [7.16, 8.94, 6.75], "Sn104": [9.19, 1.29, 4.32]}}, "gap_in_hse06_ev": 2.18, "gap_in_r2scan_ev": 1.09, "levels": [{"charges": "+2/+1", "above_valence_edge_in_hse06_ev": null, "below_conduction_edge_in_hse06_ev": null, "notes_on_hse06": ["Here there is no value, as a carrier is spread over the cell at charge +1."]}, {"charges": "+1/0", "above_valence_edge_in_hse06_ev": null, "below_conduction_edge_in_hse06_ev": null, "notes_on_hse06": ["Here there is no value, as a carrier is spread over the cell at charge +1."]}, {"charges": "0/−1", "above_valence_edge_in_hse06_ev": null, "below_conduction_edge_in_hse06_ev": null, "notes_on_hse06": ["Here there is no value, as a carrier is spread over the cell at charge −1."]}, {"charges": "−1/−2", "above_valence_edge_in_hse06_ev": null, "below_conduction_edge_in_hse06_ev": null, "notes_on_hse06": ["Here there is no value, as a carrier is spread over the cell at charge −1 and −2."]}, {"charges": "+2/0", "above_valence_edge_in_hse06_ev": 2.47, "below_conduction_edge_in_hse06_ev": -0.29, "above_valence_edge_in_r2scan_ev": 1.62, "notes_on_hse06": ["Here it lies above the conduction edge, so charge 0 is at best metastable."]}], "vertical_levels": [{"from_charge": "0", "to_charge": "+1", "above_valence_edge_in_hse06_ev": 1.04, "below_conduction_edge_in_hse06_ev": 1.13}], "states_in_hse06": [{"charge": "+2", "unpaired_electrons": 0, "lowest_of_the_charges_tried_at_fermi_levels": "throughout the gap", "formation_energy_in_hse06_ev": -2.91, "formation_energy_in_r2scan_ev": -0.98, "correction_included_in_hse06_ev": 0.4, "O_atoms_that_moved_over_1.2_angstrom_and_may_have_moved_the_defect": 4, "unpaired_electrons_tried_in_either_method": [0], "starts": {"HSE06": 1, "r²SCAN": 8}, "largest_force_ev_per_angstrom": 0.014, "relaxed_positions_of_atoms_that_moved_over_0.15_angstrom": {"O2": [9.81, 10.58, 11.8], "O3": [1.95, 9.69, 6.82], "O5": [6.06, 1.41, 10.55], "O7": [4.09, 0.94, 1.23], "O8": [8.94, 6.18, 1.35], "O9": [4.45, 3.49, 9.97], "O11": [1.79, 1.65, 6.23], "O12": [8.14, 8.65, 0.07], "O13": [9.11, 10.11, 6.45], "O14": [1.93, 0.04, 3.5], "O15": [9.87, 2.61, 3.24], "O16": [9.28, 7.45, 7.21], "O17": [1.22, 5.72, -0.25], "O18": [10.74, 4.05, 8.54], "O23": [8.61, 0.6, 9.93], "O24": [5.16, 8.78, 7.24], "O25": [8.47, 5.5, 3.82], "O26": [2.07, 2.62, 3.36], "O27": [2.49, 8.62, 4.26], "O28": [7.11, 2.73, 3.89], "O29": [3.02, 11.08, 9.32], "O30": [10.18, 0.13, 4.05], "O32": [7.57, 0.06, 3.67], "O34": [7.99, 4.7, 6.42], "O35": [3.54, 6.98, 6.34], "O37": [4.78, 3.39, 1.67], "O38": [2.34, 3.55, 0.66], "O39": [3.48, 5.87, 1.61], "O40": [6.35, 5.93, 1.88], "O42": [4.64, 2.43, 5.46], "O45": [1.45, 10.52, 0.36], "O46": [-0.24, 9.18, 8.72], "O48": [4.93, 0.73, 3.59], "O49": [10.75, 8.01, 5.05], "O50": [9.61, 3.42, 11.14], "O51": [2.53, 5.8, 3.91], "O52": [1.59, 7.9, 1.98], "O53": [6.73, 0.11, 8.11], "O54": [0.22, 0.83, 8.61], "O55": [5.58, 5.28, 4.55], "O56": [9.75, 2.07, 6.26], "O58": [0.48, 2.02, 0.47], "O59": [10.82, 7.37, 10.38], "O60": [7.61, 3.04, 1.56], "O63": [1.1, 6.98, 7.44], "O65": [10.84, 5.06, 5.69], "O67": [8.11, 2.86, 8.6], "O68": [4.18, 9.1, 1.77], "Sn72": [9.14, 6.18, 5.62], "Sn73": [3.1, 1.34, 4.58], "Sn75": [11.46, 3.33, 10.34], "Sn77": [5.73, 9.76, 3.15], "Sn78": [0.1, 8.8, 6.77], "Sn79": [3.4, 10.09, 0.06], "Sn80": [9.16, 4.28, 2.25], "Sn83": [3.77, 2.31, -0.14], "Sn85": [6.3, 3.73, 5.43], "Sn86": [8.48, 9.83, 1.7], "Sn88": [0.57, 1.11, 2.36], "Sn91": [2.25, 0.74, 8.02], "Sn94": [0.72, 9.22, 3.41], "Sn95": [3.68, 8.84, 5.87], "Sn96": [0.08, 10.73, 9.92], "Sn98": [8.73, 1.08, 7.8], "Sn99": [6.01, 1.84, 2.19], "Sn100": [1.97, 5.98, 5.82], "Sn102": [9.17, 7.74, 9.23], "Sn104": [8.67, 1.51, 4.55]}}, {"charge": "+1", "unpaired_electrons": 1, "carriers": "some spread over the cell", "O_atoms_that_moved_over_1.2_angstrom_and_may_have_moved_the_defect": 4, "atoms_with_most_spin": [{"atom": "Sn94", "spin": 0.03, "from_where_the_vacancy_was_made_angstrom": 2.6, "bonds": "O at 2.04, O at 2.05, O at 2.07, O at 2.13, O at 2.14, O at 2.19 Å"}], "unpaired_electrons_tried_in_either_method": [1], "starts": {"HSE06": 3, "r²SCAN": 21}, "largest_force_ev_per_angstrom": 0.011, "relaxed_positions_of_atoms_that_moved_over_0.15_angstrom": {"O2": [9.8, 10.57, 11.8], "O3": [1.94, 9.68, 6.82], "O5": [6.04, 1.41, 10.55], "O7": [4.08, 0.95, 1.23], "O8": [8.93, 6.18, 1.35], "O9": [4.44, 3.49, 9.97], "O11": [1.78, 1.65, 6.22], "O12": [8.13, 8.65, 0.07], "O13": [9.1, 10.1, 6.44], "O14": [1.92, 0.03, 3.51], "O15": [9.86, 2.61, 3.24], "O16": [9.26, 7.45, 7.21], "O17": [1.21, 5.72, -0.25], "O18": [10.74, 4.06, 8.54], "O23": [8.6, 0.6, 9.94], "O24": [5.16, 8.78, 7.25], "O25": [8.45, 5.49, 3.81], "O26": [2.06, 2.62, 3.35], "O27": [2.47, 8.6, 4.27], "O28": [7.09, 2.72, 3.89], "O29": [3.02, 11.07, 9.32], "O30": [10.17, 0.13, 4.05], "O32": [7.56, 0.05, 3.68], "O34": [7.99, 4.72, 6.41], "O35": [3.53, 6.97, 6.36], "O37": [4.76, 3.4, 1.68], "O38": [2.33, 3.54, 0.65], "O39": [3.47, 5.88, 1.59], "O42": [4.64, 2.43, 5.46], "O45": [1.45, 10.52, 0.36], "O46": [-0.24, 9.18, 8.72], "O48": [4.91, 0.73, 3.59], "O49": [10.73, 7.96, 5.05], "O50": [9.6, 3.42, 11.13], "O52": [1.58, 7.91, 1.98], "O53": [6.72, 0.12, 8.12], "O54": [0.22, 0.83, 8.61], "O55": [5.57, 5.27, 4.55], "O56": [9.75, 2.07, 6.26], "O58": [0.47, 2.02, 0.47], "O59": [10.82, 7.38, 10.39], "O60": [7.6, 3.04, 1.55], "O63": [1.09, 6.97, 7.44], "O65": [10.85, 5.05, 5.68], "O67": [8.11, 2.86, 8.6], "O68": [4.17, 9.1, 1.77], "Sn72": [9.16, 6.19, 5.6], "Sn73": [3.09, 1.33, 4.58], "Sn75": [11.45, 3.33, 10.33], "Sn77": [5.73, 9.76, 3.16], "Sn78": [0.09, 8.79, 6.76], "Sn79": [3.39, 10.08, 0.07], "Sn80": [9.15, 4.28, 2.25], "Sn83": [3.76, 2.31, -0.16], "Sn85": [6.3, 3.72, 5.44], "Sn86": [8.47, 9.82, 1.7], "Sn88": [0.57, 1.11, 2.37], "Sn91": [2.24, 0.73, 8.02], "Sn94": [0.71, 9.21, 3.42], "Sn95": [3.68, 8.84, 5.88], "Sn96": [0.07, 10.73, 9.92], "Sn98": [8.73, 1.08, 7.8], "Sn99": [5.99, 1.84, 2.19], "Sn100": [1.96, 5.99, 5.82], "Sn102": [9.17, 7.74, 9.24], "Sn104": [8.66, 1.5, 4.55]}}, {"charge": "0", "unpaired_electrons": 0, "carriers": "on or beside the defect", "formation_energy_in_hse06_ev": 2.03, "formation_energy_in_r2scan_ev": 2.26, "O_atoms_that_moved_over_1.2_angstrom_and_may_have_moved_the_defect": 2, "shortest_new_or_shortened_unbridged_contacts_between_the_films_cations": ["Sn78–Sn94 at 2.93 Å"], "other_minima": [{"uncorrected_energy_over_this_in_hse06_ev": 0.27, "unpaired_electrons": 0, "carriers": "some spread over the cell"}], "unpaired_electrons_tried_in_either_method": [0, 2], "starts": {"HSE06": 2, "r²SCAN": 29}, "largest_force_ev_per_angstrom": 0.041, "relaxed_positions_of_atoms_that_moved_over_0.15_angstrom": {"O2": [9.81, 10.52, 11.7], "O3": [2.13, 9.6, 7.01], "O5": [6.06, 1.41, 10.57], "O7": [4.12, 0.96, 1.28], "O8": [8.96, 6.23, 1.35], "O9": [4.48, 3.5, 9.96], "O11": [1.78, 1.56, 6.23], "O12": [8.2, 8.65, 0.04], "O13": [8.91, 10.12, 6.4], "O14": [1.88, 0.0, 3.53], "O15": [9.85, 2.65, 3.19], "O16": [9.16, 7.54, 7.11], "O17": [1.15, 5.73, -0.29], "O18": [10.61, 3.83, 8.57], "O20": [7.2, 1.75, 6.17], "O21": [7.63, 7.46, 5.2], "O23": [8.61, 0.63, 9.86], "O25": [8.42, 5.41, 3.78], "O26": [2.06, 2.57, 3.31], "O27": [2.46, 8.53, 4.32], "O28": [7.06, 2.71, 3.86], "O29": [3.14, 11.09, 9.37], "O30": [10.11, 0.24, 3.92], "O32": [7.54, 0.04, 3.66], "O34": [7.94, 4.69, 6.38], "O35": [3.37, 6.89, 6.37], "O36": [9.91, 8.59, 2.46], "O37": [4.78, 3.41, 1.66], "O38": [2.32, 3.54, 0.66], "O39": [3.47, 5.88, 1.58], "O40": [6.39, 5.9, 1.83], "O42": [4.58, 2.41, 5.43], "O43": [2.36, 4.18, 6.66], "O45": [1.48, 10.56, 0.33], "O46": [-0.22, 9.18, 8.57], "O48": [4.94, 0.7, 3.61], "O49": [10.85, 7.21, 5.09], "O50": [9.58, 3.44, 11.13], "O51": [2.57, 5.71, 3.92], "O52": [1.57, 7.95, 2.02], "O53": [6.62, 0.13, 8.14], "O54": [0.35, 0.79, 8.63], "O55": [5.55, 5.23, 4.49], "O56": [9.68, 1.95, 6.27], "O58": [0.43, 2.02, 0.44], "O59": [10.85, 7.47, 10.42], "O60": [7.59, 3.02, 1.54], "O62": [7.06, 8.42, 2.45], "O63": [0.92, 6.84, 7.53], "O65": [10.76, 4.72, 5.69], "O66": [3.79, -0.18, 5.87], "O67": [7.99, 2.86, 8.57], "O68": [4.17, 9.1, 1.79], "Sn72": [9.2, 6.08, 5.56], "Sn73": [3.07, 1.29, 4.56], "Sn74": [2.28, 4.38, 2.46], "Sn75": [11.45, 3.31, 10.34], "Sn77": [5.73, 9.72, 3.18], "Sn78": [0.07, 8.88, 6.51], "Sn79": [3.43, 10.1, 0.09], "Sn80": [9.16, 4.3, 2.22], "Sn82": [1.75, 6.55, 9.28], "Sn83": [3.8, 2.34, -0.11], "Sn84": [7.39, 6.83, 0.29], "Sn85": [6.23, 3.69, 5.42], "Sn86": [8.49, 9.82, 1.7], "Sn87": [0.56, 3.09, 6.77], "Sn88": [0.55, 1.1, 2.32], "Sn90": [10.79, 7.01, 1.27], "Sn91": [2.32, 0.67, 8.07], "Sn94": [0.65, 9.29, 3.66], "Sn95": [3.65, 8.75, 5.93], "Sn96": [0.1, 10.69, 9.85], "Sn98": [8.52, 1.07, 7.74], "Sn99": [6.0, 1.81, 2.17], "Sn101": [5.45, 0.8, 6.58], "Sn102": [9.24, 7.76, 9.16], "Sn104": [8.64, 1.53, 4.5]}}, {"charge": "−1", "unpaired_electrons": 1, "carriers": "some spread over the cell", "O_atoms_that_moved_over_1.2_angstrom_and_may_have_moved_the_defect": 2, "shortest_new_or_shortened_unbridged_contacts_between_the_films_cations": ["Sn78–Sn94 at 2.92 Å"], "atoms_with_most_spin": [{"atom": "Sn99", "spin": 0.04, "from_where_the_vacancy_was_made_angstrom": 8.1, "bonds": "O at 2.08, O at 2.11, O at 2.11, O at 2.11, O at 2.19, O at 2.25 Å"}], "unpaired_electrons_tried_in_either_method": [1], "starts": {"HSE06": 3, "r²SCAN": 32}, "largest_force_ev_per_angstrom": 0.013, "relaxed_positions_of_atoms_that_moved_over_0.15_angstrom": {"O2": [9.81, 10.51, 11.7], "O3": [2.14, 9.6, 7.04], "O5": [6.05, 1.41, 10.58], "O7": [4.11, 0.96, 1.28], "O8": [8.96, 6.23, 1.35], "O9": [4.47, 3.49, 9.96], "O11": [1.78, 1.55, 6.23], "O12": [8.2, 8.65, 0.04], "O13": [8.89, 10.13, 6.4], "O14": [1.88, -0.01, 3.53], "O15": [9.84, 2.64, 3.19], "O16": [9.16, 7.54, 7.1], "O17": [1.15, 5.73, -0.3], "O18": [10.6, 3.84, 8.57], "O20": [7.2, 1.74, 6.17], "O21": [7.63, 7.46, 5.19], "O23": [8.61, 0.63, 9.87], "O25": [8.42, 5.4, 3.78], "O26": [2.06, 2.56, 3.3], "O27": [2.46, 8.53, 4.32], "O28": [7.05, 2.7, 3.87], "O29": [3.13, 11.09, 9.37], "O30": [10.11, 0.22, 3.92], "O32": [7.54, 0.02, 3.68], "O34": [7.95, 4.69, 6.38], "O35": [3.37, 6.89, 6.38], "O36": [9.9, 8.58, 2.47], "O37": [4.75, 3.42, 1.66], "O38": [2.31, 3.54, 0.64], "O39": [3.46, 5.9, 1.56], "O40": [6.38, 5.9, 1.83], "O42": [4.59, 2.4, 5.44], "O43": [2.37, 4.18, 6.65], "O45": [1.48, 10.56, 0.33], "O46": [-0.22, 9.18, 8.56], "O48": [4.93, 0.69, 3.61], "O49": [10.85, 7.19, 5.06], "O50": [9.58, 3.44, 11.13], "O52": [1.57, 7.95, 2.02], "O53": [6.61, 0.14, 8.15], "O54": [0.34, 0.78, 8.61], "O55": [5.55, 5.22, 4.49], "O56": [9.68, 1.95, 6.27], "O58": [0.43, 2.01, 0.43], "O59": [10.85, 7.47, 10.42], "O60": [7.58, 3.04, 1.54], "O62": [7.06, 8.4, 2.45], "O63": [0.91, 6.81, 7.52], "O65": [10.76, 4.72, 5.68], "O66": [3.79, -0.18, 5.88], "O67": [7.99, 2.86, 8.57], "O68": [4.17, 9.09, 1.79], "Sn72": [9.2, 6.08, 5.56], "Sn73": [3.07, 1.28, 4.56], "Sn75": [11.44, 3.31, 10.33], "Sn77": [5.73, 9.72, 3.19], "Sn78": [0.06, 8.92, 6.49], "Sn79": [3.42, 10.1, 0.09], "Sn80": [9.16, 4.29, 2.22], "Sn82": [1.75, 6.54, 9.27], "Sn83": [3.79, 2.34, -0.12], "Sn84": [7.39, 6.83, 0.29], "Sn85": [6.24, 3.69, 5.43], "Sn86": [8.49, 9.81, 1.7], "Sn87": [0.56, 3.09, 6.77], "Sn88": [0.56, 1.09, 2.32], "Sn90": [10.79, 7.01, 1.27], "Sn91": [2.32, 0.67, 8.06], "Sn94": [0.65, 9.28, 3.66], "Sn95": [3.64, 8.75, 5.93], "Sn96": [0.1, 10.69, 9.84], "Sn98": [8.52, 1.07, 7.75], "Sn99": [5.98, 1.82, 2.18], "Sn101": [5.45, 0.8, 6.59], "Sn102": [9.25, 7.75, 9.15], "Sn104": [8.64, 1.52, 4.51]}}, {"charge": "−2", "unpaired_electrons": 0, "carriers": "some spread over the cell", "O_atoms_that_moved_over_1.2_angstrom_and_may_have_moved_the_defect": 2, "shortest_new_or_shortened_unbridged_contacts_between_the_films_cations": ["Sn78–Sn94 at 2.91 Å"], "unpaired_electrons_tried_in_either_method": [0], "starts": {"HSE06": 1, "r²SCAN": 30}, "largest_force_ev_per_angstrom": 0.024, "relaxed_positions_of_atoms_that_moved_over_0.15_angstrom": {"O2": [9.8, 10.51, 11.71], "O3": [2.14, 9.59, 7.07], "O5": [6.04, 1.42, 10.59], "O7": [4.1, 0.96, 1.29], "O8": [8.96, 6.23, 1.35], "O9": [4.46, 3.49, 9.95], "O11": [1.78, 1.55, 6.23], "O12": [8.21, 8.65, 0.04], "O13": [8.87, 10.13, 6.41], "O14": [1.87, -0.03, 3.53], "O15": [9.84, 2.63, 3.2], "O16": [9.17, 7.55, 7.1], "O17": [1.14, 5.73, -0.3], "O18": [10.59, 3.85, 8.56], "O20": [7.2, 1.73, 6.19], "O21": [7.63, 7.47, 5.19], "O23": [8.6, 0.63, 9.87], "O25": [8.42, 5.41, 3.78], "O26": [2.05, 2.55, 3.29], "O27": [2.45, 8.53, 4.33], "O28": [7.05, 2.7, 3.88], "O29": [3.13, 11.09, 9.38], "O30": [10.1, 0.21, 3.92], "O32": [7.53, 0.01, 3.69], "O34": [7.95, 4.7, 6.39], "O35": [3.36, 6.89, 6.38], "O36": [9.89, 8.57, 2.48], "O37": [4.73, 3.43, 1.66], "O38": [2.31, 3.54, 0.63], "O39": [3.44, 5.91, 1.55], "O40": [6.37, 5.9, 1.83], "O42": [4.59, 2.4, 5.46], "O43": [2.37, 4.19, 6.64], "O45": [1.47, 10.56, 0.33], "O46": [-0.21, 9.18, 8.56], "O48": [4.91, 0.68, 3.63], "O49": [10.85, 7.18, 5.03], "O50": [9.57, 3.45, 11.13], "O52": [1.57, 7.96, 2.03], "O53": [6.61, 0.14, 8.17], "O54": [0.33, 0.77, 8.6], "O55": [5.54, 5.23, 4.5], "O56": [9.68, 1.95, 6.29], "O58": [0.42, 2.02, 0.42], "O59": [10.85, 7.47, 10.42], "O60": [7.57, 3.04, 1.55], "O62": [7.06, 8.39, 2.44], "O63": [0.9, 6.79, 7.53], "O65": [10.76, 4.71, 5.68], "O67": [7.98, 2.86, 8.58], "O68": [4.16, 9.08, 1.79], "Sn72": [9.21, 6.09, 5.55], "Sn73": [3.07, 1.28, 4.56], "Sn75": [11.43, 3.31, 10.33], "Sn77": [5.73, 9.71, 3.19], "Sn78": [0.05, 8.96, 6.49], "Sn79": [3.41, 10.1, 0.1], "Sn80": [9.16, 4.29, 2.23], "Sn82": [1.75, 6.54, 9.27], "Sn83": [3.79, 2.34, -0.11], "Sn84": [7.38, 6.84, 0.3], "Sn85": [6.24, 3.69, 5.43], "Sn86": [8.49, 9.81, 1.71], "Sn87": [0.56, 3.09, 6.78], "Sn88": [0.55, 1.09, 2.32], "Sn90": [10.79, 7.01, 1.27], "Sn91": [2.31, 0.67, 8.06], "Sn94": [0.65, 9.28, 3.66], "Sn95": [3.63, 8.75, 5.94], "Sn96": [0.09, 10.69, 9.84], "Sn98": [8.52, 1.07, 7.76], "Sn99": [5.97, 1.82, 2.19], "Sn101": [5.44, 0.8, 6.6], "Sn102": [9.25, 7.75, 9.15], "Sn104": [8.64, 1.52, 4.52]}}]}